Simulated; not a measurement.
{"formula": "Mn2Te3", "space_group": "P2_1/m", "property": "relaxed structure and formation energy", "method": {"name": "r²SCAN", "program": "dft", "known_error": "On magnetic metals in our tests, it missed measured formation enthalpies by 0.08 eV per atom and volumes by 2% on average. Its competing phases and elements may have used any of our builds. Put on one zero, their energies agreed within 0.13 meV per atom in nine of ten, but about one magnetic run in fifty ended in another state."}, "notes": ["A learned potential took the relaxation's first steps, and DFT finished it. No distortion of lower symmetry was looked for, except any that an order of spins or orbitals brings, so the crystal may be unstable against one.", "The values with spin–orbit coupling rest on a further run, with no atom moved and the spins started along c. All the others leave it out.", "The hull is built from a list of measured and predicted phases of these elements, in the same method. Most of those were relaxed by a learned potential and then loosely by DFT, which in a few left the potential's cell as it was.", "In our tests the cohesive energies of 22 transition metals missed by 0.4 eV per atom on average, and a compound carries its elements' errors in proportion.", "The states at the Fermi level are averaged over about 0.1 eV.", "A label such as Mn1 counts that element's sites, in the structure's order.", "r²SCAN can give a metal moments that are too large, or that the real one lacks, and can choose the wrong order.", "r²SCAN's large moments on Mn made several metals' volumes over 5% too large in our tests."], "structure": {"cell": {"a": 7.048, "b": 4.053, "c": 9.617, "beta": 103.12}, "sites": [["Mn", "2e", 0.1399, 0.25, 0.157], ["Mn", "2e", 0.275, 0.25, 0.5125], ["Te", "2e", 0.5243, 0.25, 0.32], ["Te", "2e", 0.7635, 0.25, 1.0067], ["Te", "2e", 0.9613, 0.25, 0.6555]], "relaxed_in": "r²SCAN", "before_relaxation": {"source": "a calculated one from the Alexandria database", "space_group": "P2_1/m", "cell": {"a": 6.942, "b": 3.95, "c": 9.247, "beta": 105.06}, "sites": [["Mn", "2e", 0.1452, 0.25, 0.1719], ["Mn", "2e", 0.2763, 0.25, 0.4947], ["Te", "2e", 0.5353, 0.25, 0.3211], ["Te", "2e", 0.7659, 0.25, 0.9999], ["Te", "2e", 0.9743, 0.25, 0.6588]]}}, "values": {"formation_energy_eV_per_atom": -0.448, "energy_above_hull_meV_per_atom": 38, "cohesive_energy_eV_per_atom": 3.1, "band_gap_eV": 0.0, "states_at_fermi_level_per_eV_per_atom": 0.42, "unenhanced_sommerfeld_coefficient_mJ_per_K2_per_mol_of_atoms": 0.98, "density_g_per_cm3": 6.12, "volume_Å3_per_atom": 26.76, "magnetic_order": "ferromagnetic", "kind_of_order_is_decided_in_this_method": true, "net_moment_μB_per_formula_unit": 8.0, "formation_energy_with_spin_orbit_eV_per_atom": -0.446, "band_gap_with_spin_orbit_eV": 0.0, "states_at_fermi_level_with_spin_orbit_per_eV_per_atom": 0.44, "dimensions_of_bonding": 3, "is_polar": false, "nearest_neighbours_Å": {"Mn–Te": 2.72}, "neighbours": {"Mn1": "6 Te at 2.72 to 2.91 Å [MnTe₆ octahedron, angles 88 to 95°]", "Mn2": "6 Te at 2.77 to 2.88 Å [MnTe₆ octahedron, angles 82 to 94°]", "Te1": "4 Mn (2 at 2.77, 1 at 2.81 and 1 at 2.83 Å)", "Te2": "3 Mn (1 at 2.72 and 2 at 2.75 Å)", "Te3": "5 Mn (1 at 2.86, 2 at 2.88 and 2 at 2.91 Å)"}, "shortest_distances_of_other_pairs_Å": {"Mn–Mn": 3.33}, "lowest_mixture_of_other_formulas": [{"formula": "MnTe", "space_group": "P4/nmm", "share_of_atoms": 0.8, "formation_energy_eV_per_atom": -0.607, "structure_is_from": "our own calculations"}, {"formula": "Te", "share_of_atoms": 0.2}], "energy_above_that_mixture_meV_per_atom": 38}, "notes_on_the_results": {"notes": ["Through its 6 Te, Mn1 shares a face with 1 Mn, edges with 4 Mn, and corners with 6 Mn (Mn–Te–Mn 129 to 130°). Through its 6 Te, Mn2 shares a face with 1 Mn, edges with 6 Mn, and corners with 6 Mn (Mn–Te–Mn 129 to 130°).", "The formation energy is relative to antiferromagnetic δ-Mn (lower in r²SCAN than its usual form) and trigonal Te.", "Another structure of this formula, one built by analogy with a form of Cr₂Te₃, in space group P-31c, lies 8 meV per atom below the crystal. That structure has a formation energy of −0.456 eV per atom and 26.7 Å³ per atom, and is listed with 20 atoms in its primitive cell. On its own mesh of k-points, that structure's gap is zero in r²SCAN (a full calculation may find another magnetic order, and a gap that differs by about 1 eV).", "The MnTe in the mixture lies 49 meV per atom below its usual form, which is in space group P6_3/mmc (COD 1537607)."]}, "run_times": {"relaxation_and_ground_state": ["The learned potential PET-OMat, first guess at the structure, which DFT may not use (10 atoms): 11 s on 4 vCPUs (AMD EPYC).", "r²SCAN single point, 2 runs (spin-polarised): 16 s (10 atoms, 36 k-points) and 27 s (20 atoms, 18 k-points) on 4 vCPUs (AMD EPYC).", "r²SCAN single point, 30 runs (spin-polarised): from 8 s (20 atoms, 96 k-points, light settings) to 41 s (20 atoms, 180 k-points) on 16 vCPUs (AMD EPYC), summing to 9.3 min.", "r²SCAN relaxation, 3 runs (spin-polarised): from 26 s (10 atoms, 144 k-points, 6 steps) to 48 s (20 atoms, 72 k-points, 5 steps) on 16 vCPUs (AMD EPYC), summing to 1.8 min.", "r²SCAN single point with band energies, 2 runs (10 atoms, 336 k-points, spin-polarised): 20 s (bands at 10 k-points) and 32 s (bands at 252 k-points) on 16 vCPUs (AMD EPYC).", "r²SCAN single point with density of states (10 atoms, 72 k-points, 576-point k-mesh for the density of states, spin-polarised): 16 s on 16 vCPUs (AMD EPYC).", "r²SCAN+SOC single point with density of states (10 atoms, 72 k-points, 576-point k-mesh for the density of states): 53 s on 16 vCPUs (AMD EPYC).", "Together these used 3.6 vCPU-hours."]}}